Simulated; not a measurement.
{"formula": "AgGaS2", "space_group": "I-42d", "property": "the elastic constants, and the bulk, shear and Young's moduli", "method": {"name": "small strains, starting from the crystal as relaxed in r²SCAN+D3", "program": "our DFT code", "run_in": "r²SCAN+D3", "as_run": ["Our DFT code strained the relaxed crystal, in r²SCAN+D3."], "in_general": "The cell is strained slightly along each independent direction, its atoms are relaxed, and the elastic constants are read from the stresses, in the ground state's own method and magnetic order. The moduli are Hill's means for a dense polycrystal at 0 K. They say how a perfect crystal gives at first, and nothing of when it yields or breaks. Our DFT code, VASP or ABINIT gives the forces and stresses, and our own scripts fit the constants to them. Outside our DFT code they also relax the atoms, and they correct VASP's stress for its cutoff."}, "notes": ["Our DFT code strained the relaxed crystal, in r²SCAN+D3."], "structure": {"cell": {"a": 5.731, "c": 10.308}, "sites": [["Ag", "4a", 0, 0, 0], ["Ga", "4b", 0, 0, 0.5], ["S", "8d", 0.2885, 0.25, 0.125]], "relaxed_in": "r²SCAN+D3", "starting_structure": "a measured one from the Crystallography Open Database"}, "values": {"bulk_modulus_in_GPa": 72, "shear_modulus_in_GPa": 19, "Young's_modulus_in_GPa": 52}, "notes_on_the_results": {"notes": ["Elastic constants in GPa (atoms relaxed under strains of about 1%, x along a and y in the plane of a and b): C₁₁ = 93.5, C₁₂ = 64.1, C₁₃ = 62.8, C₃₃ = 80.8, C₄₄ = 21.0, C₆₆ = 33.0.", "A polycrystal, by Hill's mean: bulk modulus 71.6 GPa, shear modulus 19.0 GPa, Young's modulus 52.2 GPa, Poisson's ratio 0.38."]}, "run_times": {"this_calculation": ["Our DFT code, r²SCAN+D3 relaxation in a fixed cell for the elastic constants, 2 runs (8 atoms, 5×5×5 k-mesh, 6 steps): 29 s each on 16 vCPUs (Intel Xeon).", "Our DFT code, r²SCAN+D3 relaxation in a fixed cell for the elastic constants, 3 runs (8 atoms, 5×5×5 k-mesh): from 34 s (2 steps) to 1.8 min (5 steps) on 4 vCPUs (Intel Xeon), summing to 3.4 min.", "Together these used 29 vCPU-minutes."]}}